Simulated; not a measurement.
{"formula": "CuAg4Ga7", "space_group": "P-3m1", "property": "orbital make-up of the electronic states", "method": {"name": "r²SCAN, with Löwdin's projections of the states", "program": "our DFT code", "known_error": "In our tests on 61 crystals, our DFT code and VASP agreed within 0.05 eV on a centre and 1 point on a share nine times in ten, but another choice of orbitals often changes a share by 10 to 60% of itself, and typically moves a centre by 0.1 eV, or by 0.3 for an early metal's d and 0.7 for a metal's p."}, "notes": ["Our DFT code projects the states on free atoms' orbitals, made orthogonal by Löwdin's method, and our own script averages over energy, so counts and shares are approximate.", "A shell's centre is the mean energy of the middle 80% of its filled states, over all its element's atoms, and its marks are the means around their 10% and 90% points. Its count includes its share of the bonds, so a formally empty shell has one too.", "Energies are from the Fermi level, and states are counted down to −12 eV, or −17 for Ga 4s and Ga 4p. A shell may have gaps between its marks, so its centre is a mean and needn't be a level. Weight in a distant band can pull a mark far out, and the centre too.", "Densities of states are of both spins, and are converged to about 5%, except beside narrow peaks and in dips. Those at the Fermi level are averaged over about 0.1 eV, so beside a steep edge they take in its tail.", "The rest of the states lies in shells that aren't named, such as most elements' outer s, or in no orbital, as between the atoms. Most metals' empty p shells aren't projected on, so their neighbours' counts and shares take in part of that weight."], "structure": {"cell": {"a": 2.981, "c": 25.776}, "sites": [["Cu", "1a", 0, 0, 0], ["Ag", "2d", "1/3", "2/3", 0.16], ["Ag", "2d", "1/3", "2/3", 0.4142], ["Ga", "1b", 0, 0, 0.5], ["Ga", "2c", 0, 0, 0.2449], ["Ga", "2d", "1/3", "2/3", 0.6707], ["Ga", "2d", "1/3", "2/3", 0.9262]], "relaxed_in": "r²SCAN", "starting_structure": "a calculated one from the Alexandria database"}, "values": {"filled_shells": {"Cu 3d": {"electrons_per_atom": 9.7, "centre_eV": -3.28, "lower_mark_eV": -4.3, "upper_mark_eV": -2.3}, "Ag 4d": {"electrons_per_atom": 9.8, "centre_eV": -5.38, "lower_mark_eV": -6.6, "upper_mark_eV": -4.1}, "Ga 4s": {"electrons_per_atom": 1.3, "centre_eV": -5.91, "lower_mark_eV": -10.1, "upper_mark_eV": -1.2}, "Ga 4p": {"electrons_per_atom": 2.1, "centre_eV": -4.13, "lower_mark_eV": -8.8, "upper_mark_eV": -0.7}}, "states_at_the_fermi_level_per_eV_per_atom": 0.27, "mean_states_per_eV_per_atom_in_ranges_from_the_fermi_level": {"−1.5 to 0 eV": 0.33, "−0.3 to 0 eV": 0.31, "0 to 0.3 eV": 0.28, "0 to 1.5 eV": 0.29}, "shares_at_the_fermi_level_percent": {"Ga 4p": 58, "Ga 4s": 18, "Ag 4d": 6, "Cu 3d": 4, "the rest": 14}, "states_at_the_fermi_level_per_eV_per_atom_of_its_element": {"Cu 3d": 0.12, "Ag 4d": 0.053, "Ga 4s": 0.086, "Ga 4p": 0.27}}, "ground_state": {"method": "r²SCAN", "program": "our DFT code", "energy_above_hull_meV_per_atom": 83, "magnetic_order": "none"}, "notes_on_the_results": {"notes": ["Within 1.5 eV of the Fermi level the density of states, per eV and atom and averaged over about 0.1 eV, is highest (0.38) at −0.95 eV. Within 1.5 eV of the Fermi level it is lowest (0.27) at +0.80 eV."]}, "run_times": {"this_property": ["Our DFT code, r²SCAN single point with density of states (12 atoms, 588 k-points, 1,875-point k-mesh for the density of states): 30 s on 16 vCPUs (Intel Xeon)."]}}